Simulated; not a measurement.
{"material": "amorphous B₀.₇Al₀.₃O₁.₅ on Si", "family": "amorphous insulators on silicon, germanium and other cubic channels", "design": {"channel": "Si", "host": "B", "guest": "Al", "share": 0.3, "nitrogen": 0}, "what": "one cell of amorphous B₀.₇Al₀.₃O₁.₅", "formula": "Al15B35O75", "method": "Quenched from the melt with the learned potential PET-MAD, which also gave the vibrations, and relaxed with its cell in r²SCAN (our DFT code). The gap with vibrations is from one snapshot, so its difference from the gap at rest is noisy. A gap is at Γ. It passes over one filled level for every 20 anions, and up to as many empty ones that are spread over fewer than ten atoms. The optical permittivity is from r²SCAN in VASP.", "check_against_measurements": {"summary": "This method failed its check, against internal photoemission from one group on 12 channels and photoemission from seven groups on silicon. Between channels, a change in the insulator's conduction edge over the channel's valence edge was 0.68 eV off (root mean square), where 0.5 was allowed and predicting no change gives 0.70. A change of insulator was 0.69 eV off for electrons, against 0.64, and 0.87 for holes, against 0.92. Without silica, both were about twice as far off as predicting no change. Against internal photoemission, the conduction edges of insulators other than silica lay 0.5 eV too low on silicon, on average, and 0.5 eV too high on germanium. Barriers for holes were 0.7 eV too high on average, and Al₂O₃'s and HfO₂'s on silicon 0.9 to 2.3 eV too high. Nine of the alloy channels weren't compared, SiGe among them. The channel's gap, which the barrier for electrons subtracts, is unchecked, as are the density, the permittivity and the bonds.", "properties": {}}, "caveats": ["By our own rule, a cell is partly crystallised if its cations' strongest Bragg peak is over half a perfect crystal's. Glassy ones have 0.15 to 0.4 of it, and some lie between.", "The hybrid's gaps of these glasses can miss those of real films by about 2 eV either way. Silica's is 9.9 eV against a measured 8.9 (Afanas'ev and Stesmans, 2000)."], "quench_ps": 13.8, "partly_crystallised": false, "density_g_cm3": 1.941, "optical_permittivity_zz": 2.104, "gap_ev": {"r2scan": 5.524, "hse06": 6.643, "dielectric_dependent_pbe0": 9.687, "dielectric_dependent_pbe0_with_vibrations": 9.49}, "cations": {"Al": {"anions_around": 4.4, "median_bond_angstrom": 1.796}, "B": {"anions_around": 3.0, "median_bond_angstrom": 1.365}}, "largest_force_left_ev_angstrom": 0.097, "structure_from_learned_potential": {"lattice_angstrom": [[11.987, 0.0, 0.0], [0.0, 11.987, 0.0], [0.0, 0.0, 11.987]], "sites_fractional": [["O", 0.1883, 0.1697, 0.9675], ["O", 0.0793, 0.313, 0.394], ["O", 0.9663, 0.1362, 0.2396], ["O", 0.3369, 0.562, 0.8184], ["B", 0.4782, 0.2653, 0.6754], ["B", 0.708, 0.0815, 0.6897], ["Al", 0.9626, 0.253, 0.3236], ["B", 0.65, 0.4613, 0.122], ["O", 0.6688, 0.455, 0.0127], ["O", 0.4612, 0.1023, 0.3772], ["B", 0.2903, 0.8634, 0.3747], ["B", 0.589, 0.7025, 0.659], ["B", 0.7994, 0.2977, 0.4702], ["O", 0.0472, 0.8154, 0.7351], ["O", 0.9736, 0.5531, 0.9599], ["O", 0.7892, 0.0957, 0.7659], ["O", 0.6006, 0.7313, 0.141], ["Al", 0.4929, 0.6411, 0.1665], ["B", 0.0305, 0.6285, 0.0241], ["Al", 0.8119, 0.0638, 0.4657], ["O", 0.0864, 0.9276, 0.8962], ["B", 0.964, 0.4429, 0.9955], ["B", 0.8414, 0.4081, 0.1798], ["Al", 0.476, 0.9826, 0.4547], ["O", 0.2088, 0.791, 0.4042], ["Al", 0.7475, 0.6969, 0.5505], ["B", 0.4844, 0.1612, 0.025], ["B", 0.1164, 0.7549, 0.3493], ["O", 0.5385, 0.5844, 0.9429], ["O", 0.4349, 0.9184, 0.1286], ["O", 0.1972, 0.2291, 0.5872], ["O", 0.1517, 0.2451, 0.1809], ["O", 0.4819, 0.0016, 0.5949], ["B", 0.5588, 0.2209, 0.2008], ["O", 0.3853, 0.8595, 0.4458], ["B", 0.4198, 0.2025, 0.3578], ["O", 0.9036, 0.7644, 0.5613], ["O", 0.912, 0.9601, 0.4944], ["Al", 0.4461, 0.6523, 0.8514], ["B", 0.6126, 0.5046, 0.925], ["O", 0.9967, 0.1468, 0.0463], ["O", 0.4872, 0.2748, 0.2809], ["O", 0.2543, 0.823, 0.0552], ["B", 0.8703, 0.4984, 0.4938], ["B", 0.0241, 0.9024, 0.8066], ["B", 0.2742, 0.528, 0.535], ["B", 0.6225, 0.3261, 0.5604], ["O", 0.3215, 0.2473, 0.384], ["B", 0.6981, 0.8833, 0.3726], ["O", 0.2949, 0.0912, 0.1037], ["O", 0.2558, 0.5358, 0.6428], ["O", 0.515, 0.2871, 0.5662], ["O", 0.1822, 0.6731, 0.7663], ["O", 0.1448, 0.2742, 0.7843], ["O", 0.6982, 0.7124, 0.6861], ["O", 0.3671, 0.67, 0.1087], ["O", 0.5402, 0.0631, 0.0353], ["O", 0.1298, 0.9668, 0.121], ["B", 0.2952, 0.1465, 0.0011], ["O", 0.1167, 0.7262, 0.2391], ["B", 0.2602, 0.591, 0.745], ["B", 0.8993, 0.0701, 0.789], ["B", 0.5019, 0.0806, 0.6705], ["O", 0.5998, 0.0889, 0.7294], ["O", 0.2127, 0.4442, 0.48], ["O", 0.0903, 0.6919, 0.5916], ["O", 0.093, 0.5772, 0.1085], ["Al", 0.2858, 0.9415, 0.1457], ["O", 0.7267, 0.4316, 0.199], ["O", 0.1313, 0.5373, 0.2936], ["O", 0.8579, 0.2027, 0.4281], ["O", 0.8283, 0.0647, 0.1166], ["O", 0.4631, 0.6595, 0.3265], ["O", 0.028, 0.7392, 0.0113], ["B", 0.8658, 0.8613, 0.5066], ["O", 0.8989, 0.3698, 0.2694], ["O", 0.3774, 0.4814, 0.3153], ["O", 0.4992, 0.6921, 0.7217], ["B", 0.3409, 0.7475, 0.0279], ["Al", 0.0544, 0.2267, 0.9049], ["O", 0.3946, 0.1786, 0.9561], ["O", 0.9309, 0.9612, 0.7747], ["Al", 0.2116, 0.2961, 0.4595], ["O", 0.3148, 0.3671, 0.1319], ["O", 0.5783, 0.8852, 0.3987], ["O", 0.8631, 0.3822, 0.5037], ["O", 0.5402, 0.4929, 0.1639], ["B", 0.1063, 0.7272, 0.7017], ["B", 0.605, 0.3992, 0.7437], ["Al", 0.7217, 0.0407, 0.2066], ["O", 0.8859, 0.424, 0.0794], ["B", 0.0092, 0.7263, 0.522], ["Al", 0.1117, 0.856, 0.019], ["Al", 0.1298, 0.1117, 0.1012], ["Al", 0.433, 0.4001, 0.2127], ["O", 0.4248, 0.1668, 0.6915], ["O", 0.6423, 0.1588, 0.228], ["O", 0.2875, 0.9356, 0.2917], ["B", 0.9257, 0.1177, 0.1321], ["Al", 0.4981, 0.7598, 0.4343], ["O", 0.645, 0.4677, 0.8213], ["O", 0.0209, 0.744, 0.41], ["B", 0.526, 0.9681, 0.0982], ["O", 0.7406, 0.9978, 0.3497], ["O", 0.6862, 0.2924, 0.4722], ["O", 0.9766, 0.5338, 0.4757], ["O", 0.5085, 0.3374, 0.7584], ["O", 0.3492, 0.5944, 0.4757], ["Al", 0.0804, 0.466, 0.4039], ["B", 0.1714, 0.2506, 0.6875], ["O", 0.5185, 0.2488, 0.095], ["O", 0.0205, 0.3595, 0.949], ["O", 0.7829, 0.567, 0.5006], ["B", 0.3929, 0.5745, 0.3716], ["O", 0.5812, 0.6991, 0.5358], ["O", 0.6323, 0.9304, 0.146], ["B", 0.2297, 0.3103, 0.1567], ["B", 0.6494, 0.8175, 0.1882], ["B", 0.1136, 0.6136, 0.2127], ["O", 0.7248, 0.0751, 0.5775], ["O", 0.9688, 0.1514, 0.8187], ["O", 0.7575, 0.8334, 0.47], ["O", 0.391, 0.7599, 0.9298], ["O", 0.6658, 0.3866, 0.6462], ["O", 0.7171, 0.8119, 0.2783]]}, "structure_after_r2scan": {"lattice_angstrom": [[11.916, 0.016, 0.024], [0.016, 11.817, 0.054], [0.024, 0.054, 12.05]], "sites_fractional": [["O", 0.1745, 0.1819, 0.991], ["O", 0.0707, 0.2988, 0.4012], ["O", 0.9712, 0.1136, 0.226], ["O", 0.3769, 0.5793, 0.7853], ["B", 0.4896, 0.2621, 0.679], ["B", 0.72, 0.0811, 0.6805], ["Al", 0.9759, 0.2448, 0.2961], ["B", 0.6267, 0.4327, 0.1055], ["O", 0.6446, 0.435, 0.9938], ["O", 0.4512, 0.0992, 0.3882], ["B", 0.3003, 0.8468, 0.3715], ["B", 0.6215, 0.734, 0.6818], ["B", 0.8057, 0.3046, 0.449], ["O", 0.0837, 0.8326, 0.7143], ["O", 0.9702, 0.5625, 0.9511], ["O", 0.8059, 0.0991, 0.7513], ["O", 0.6004, 0.7223, 0.1363], ["Al", 0.5034, 0.625, 0.0964], ["B", 0.0357, 0.6284, 0.0159], ["Al", 0.8134, 0.0693, 0.4527], ["O", 0.0956, 0.9229, 0.8915], ["B", 0.9435, 0.4542, 0.9912], ["B", 0.8232, 0.3969, 0.1614], ["Al", 0.474, 0.9808, 0.4659], ["O", 0.2534, 0.741, 0.3594], ["Al", 0.7591, 0.7047, 0.5541], ["B", 0.4727, 0.1589, 0.0369], ["B", 0.1428, 0.7242, 0.34], ["O", 0.5378, 0.5988, 0.9509], ["O", 0.4209, 0.9252, 0.143], ["O", 0.1791, 0.2377, 0.6141], ["O", 0.1098, 0.2652, 0.1948], ["O", 0.4814, 0.9932, 0.6058], ["B", 0.5395, 0.2198, 0.2131], ["O", 0.3855, 0.8546, 0.452], ["B", 0.4064, 0.2001, 0.3705], ["O", 0.931, 0.777, 0.5477], ["O", 0.9213, 0.9711, 0.4762], ["Al", 0.4553, 0.6835, 0.8485], ["B", 0.6023, 0.5084, 0.9166], ["O", 0.9801, 0.1438, 0.0377], ["O", 0.4661, 0.2745, 0.2899], ["O", 0.2483, 0.8231, 0.072], ["B", 0.8781, 0.5115, 0.4671], ["B", 0.0456, 0.9081, 0.7934], ["B", 0.2669, 0.5117, 0.5472], ["B", 0.63, 0.3313, 0.5578], ["O", 0.3099, 0.2415, 0.4089], ["B", 0.698, 0.8805, 0.3755], ["O", 0.2761, 0.106, 0.1334], ["O", 0.245, 0.5089, 0.6565], ["O", 0.5281, 0.2784, 0.5703], ["O", 0.2096, 0.6806, 0.7535], ["O", 0.1512, 0.2987, 0.8113], ["O", 0.7346, 0.7311, 0.6937], ["O", 0.3657, 0.6639, 0.108], ["O", 0.5343, 0.0613, 0.0432], ["O", 0.1202, 0.9711, 0.1217], ["B", 0.2792, 0.1575, 0.0285], ["O", 0.1092, 0.654, 0.2587], ["B", 0.2798, 0.5896, 0.7331], ["B", 0.9162, 0.0749, 0.776], ["B", 0.5105, 0.0741, 0.6766], ["O", 0.6136, 0.0817, 0.7266], ["O", 0.1986, 0.4405, 0.4822], ["O", 0.1135, 0.6949, 0.5807], ["O", 0.1096, 0.561, 0.0837], ["Al", 0.2719, 0.9498, 0.1618], ["O", 0.7046, 0.3958, 0.1781], ["O", 0.133, 0.4577, 0.2501], ["O", 0.8585, 0.2064, 0.4075], ["O", 0.8072, 0.074, 0.1157], ["O", 0.4798, 0.648, 0.3703], ["O", 0.0332, 0.7403, 0.0223], ["B", 0.8813, 0.8691, 0.494], ["O", 0.8887, 0.3467, 0.2377], ["O", 0.3697, 0.4879, 0.3256], ["O", 0.5414, 0.7505, 0.7564], ["B", 0.3341, 0.7504, 0.0379], ["Al", 0.0469, 0.2318, 0.9153], ["O", 0.3788, 0.1732, 0.9742], ["O", 0.9516, 0.9657, 0.7587], ["Al", 0.1959, 0.2859, 0.4794], ["O", 0.2836, 0.3626, 0.1542], ["O", 0.582, 0.8861, 0.4154], ["O", 0.872, 0.3932, 0.4701], ["O", 0.5225, 0.4773, 0.1464], ["B", 0.1343, 0.7354, 0.6874], ["B", 0.6026, 0.4143, 0.7345], ["Al", 0.7049, 0.0417, 0.2082], ["O", 0.8615, 0.4579, 0.0739], ["B", 0.0377, 0.7456, 0.5119], ["Al", 0.1116, 0.8627, 0.0203], ["Al", 0.1079, 0.1229, 0.1221], ["Al", 0.407, 0.4027, 0.2193], ["O", 0.4366, 0.1636, 0.702], ["O", 0.6209, 0.1537, 0.2425], ["O", 0.2704, 0.9338, 0.3079], ["B", 0.9121, 0.1108, 0.123], ["Al", 0.5077, 0.7575, 0.4574], ["O", 0.6276, 0.497, 0.8074], ["O", 0.0616, 0.7725, 0.4044], ["B", 0.5153, 0.9672, 0.1086], ["O", 0.7404, 0.9934, 0.3443], ["O", 0.6929, 0.3017, 0.4681], ["O", 0.9814, 0.5481, 0.4315], ["O", 0.5157, 0.3414, 0.7569], ["O", 0.3518, 0.5734, 0.5022], ["Al", 0.0793, 0.45, 0.3929], ["B", 0.1642, 0.2669, 0.7146], ["O", 0.5043, 0.2473, 0.106], ["O", 0.9881, 0.3592, 0.9551], ["O", 0.7934, 0.5787, 0.4955], ["B", 0.4004, 0.5698, 0.3949], ["O", 0.5964, 0.7138, 0.5649], ["O", 0.6202, 0.9241, 0.1547], ["B", 0.1792, 0.3552, 0.1928], ["B", 0.6398, 0.8078, 0.1936], ["B", 0.1221, 0.5644, 0.1925], ["O", 0.7306, 0.0774, 0.5682], ["O", 0.9856, 0.1565, 0.8096], ["O", 0.7708, 0.8342, 0.4674], ["O", 0.3841, 0.7694, 0.939], ["O", 0.6656, 0.4039, 0.6388], ["O", 0.7031, 0.8005, 0.2861]]}, "run_times": ["r²SCAN and HSE06 on the channel's crystal in our DFT code (8 atoms): 26 s on 16 vCPUs (Intel Xeon).", "melt, quench and vibrations of the glass with PET-MAD, 6 runs (125 atoms): 2,327 to 3,425 s each on 4 vCPUs (AMD EPYC).", "r²SCAN relaxation of the glass in our DFT code, 6 runs (125 atoms): 206 to 721 s each on 16 vCPUs (AMD EPYC, Intel Xeon).", "levels of the glass in our DFT code, once with HSE06 and twice with dielectric-dependent PBE0, 6 runs (125 atoms): 221 to 334 s each on 16 vCPUs (AMD EPYC).", "melt and quench of the insulator on the channel with PET-MAD, 10 runs (244 atoms): 514 to 1,695 s each on 16 vCPUs (AMD EPYC, Intel Xeon).", "r²SCAN relaxation of the stack in our DFT code, 10 runs (244 atoms): 116 to 311 s each on 16 vCPUs (AMD EPYC, Intel Xeon)."]}